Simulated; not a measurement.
{"formula": "Fr2FeS2", "space_group": "Ibam", "property": "electric field gradients and quadrupole couplings", "method": {"name": "r²SCAN+rVV10", "program": "dft", "known_error": "In our tests on 74 crystals, none a known magnet or with a U, 83 quadrupole couplings lay typically 10% from the measured ones, but small ones can be far off, and in four salts with nearly degenerate d orbitals Fe's Mössbauer splittings were mostly 1.6 to 3 times too large."}, "notes": ["The gradients are for atoms at rest. Vzz is the tensor's principal value of largest size. A coupling is the size of eQVzz/h, for the isotope's tabulated quadrupole moment Q (Stone, IAEA, INDC(NDS)-0833, 2021).", "We haven't compared a gradient at Fr with measurement, so the known error doesn't cover it.", "The gradients are those of the magnetic state, whose order, uneven filling of the orbitals or slight distortion can give a site a gradient or an asymmetry that the structure's symmetry forbids. Where it makes a site's atoms differ, the largest is given. An NQR line leaves out the hyperfine field of that order, which would split it.", "The values leave out spin–orbit coupling.", "The remaining notes are on the crystal's structure and ground state.", "Nearly all the compounds of Fr from which the hull is built are copies of like elements' compounds, so a missing competing phase is likelier than usual.", "r²SCAN's large moments can open a gap in a chalcogenide or pnictide of Fe, Co or Ni that is really a metal, as FeSe is, though a real gap may also be over twice as wide.", "r²SCAN+rVV10 can choose the wrong magnetic order, or give one to a crystal that really has none.", "r²SCAN puts the magnetic metals Cr, Fe and Co too low in energy beside many of their compounds, so this crystal's energy above the hull may be too high."], "caution": "The crystal's structure or ground state is in some doubt; see the notes after the results.", "structure": {"cell": {"a": 7.419, "b": 14.098, "c": 6.217}, "sites": [["Fr", "8j", 0.1659, 0.3476, 0], ["Fe", "4a", 0, 0, 0.25], ["S", "8j", 0.1682, 0.0896, 0]], "relaxed_in": "r²SCAN+rVV10", "starting_structure": "a guess, made by putting other elements into another crystal's structure, with its cell estimated from like compounds, by learned potentials and a fit to DFT's volumes"}, "values": {"sites": {"Fr": {"Vzz_1e21_V_per_m2": -12.5, "asymmetry": 0.41}, "Fe": {"Vzz_1e21_V_per_m2": -1.59, "asymmetry": 0.03}, "S": {"Vzz_1e21_V_per_m2": -2.18, "asymmetry": 0.6, "Vzz_axis": "at 85° to its shortest bond (to Fe)", "isotope": "33S", "quadrupole_coupling_size_MHz": 3.66, "highest_NQR_line_MHz": 1.94}}}, "ground_state": {"method": "r²SCAN+rVV10", "program": "dft", "energy_above_hull_meV_per_atom": 24, "magnetic_order": "ferromagnetic", "kind_of_order_is_decided_in_this_method": false}, "notes_on_the_results": {"notes": ["By Löwdin's projections, S's p orbital along the axis of Vzz holds 1.80 electrons, and the two across it 1.70 each on average. These counts move charge from anions to cations, so they compare only between sites with like neighbours, and to about 0.03 electron. In our tests an imbalance of under 0.2 electron followed the gradient poorly.", "The remaining notes are on the crystal's structure and ground state.", "The magnetic order is undecided, since the lowest states are too close to rank with confidence.", "The gap depends on the order: in r²SCAN+rVV10 and on the same k-points, another state, with opposed spins and no net moment, has a gap that is 0.09 eV wider."]}, "run_times": {"this_property": ["r²SCAN+rVV10 single point with electric field gradients (10 atoms, 128 k-points, spin-polarised): 16 s on 16 vCPUs (AMD EPYC).", "r²SCAN+rVV10 single point (10 atoms, 128 k-points, spin-polarised): 38 s on 16 vCPUs (Intel Xeon).", "Together these used 14 vCPU-minutes."]}}